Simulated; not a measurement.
{"formula": "Mn3Ga2Cl8", "space_group": "C2/m", "property": "Bader charges", "method": {"name": "r²SCAN+U+rVV10 (U = 1.7 eV on Mn), with Bader's analysis of the density", "program": "our DFT code", "known_error": "In our tests on over 100 crystals, our DFT code's and VASP's mean charges of an element differed by 0.01 e in the median, and by about 0.3 e at most, in perchlorates, where our DFT code's match a calculation with all the electrons."}, "notes": ["A Bader charge is not an oxidation state: in a salt it's usually smaller, and in an alloy it also counts how the atoms share the space.", "Our own script averages the atoms' charges, and gives any maximum of the density on a bond between two like atoms of a non-metal or metalloid to those atoms.", "The remaining notes are on the crystal's structure and ground state.", "In our tests on five chlorides and bromides, the gap in r²SCAN with a U was up to 1.5 eV too narrow.", "r²SCAN+U+rVV10 can choose the wrong magnetic order, or give one to a crystal that really has none."], "values": {"mean_charges_e": {"Mn": 1.46, "Ga": 0.77, "Cl": -0.74}, "mean_basin_volumes_Å3": {"Mn": 11.3, "Ga": 25.6, "Cl": 30.0}}, "structure": {"cell": {"a": 14.701, "b": 7.418, "c": 6.454, "beta": 107.88}, "sites": [["Mn", "2a", 0, 0, 0], ["Mn", "4h", 0, 0.2584, 0.5], ["Ga", "4i", 0.2812, 0, 0.8452], ["Cl", "4i", 0.0995, 0, 0.401], ["Cl", "4i", 0.3914, 0, 0.5591], ["Cl", "8j", 0.0998, 0.2392, 0.8963]], "relaxed_in": "r²SCAN+U+rVV10 (U = 1.7 eV on Mn)", "starting_structure": "a calculated one from the Alexandria database"}, "ground_state": {"method": "r²SCAN+U+rVV10", "program": "our DFT code", "energy_above_hull_meV_per_atom": 78, "magnetic_order": "antiferromagnetic"}, "notes_on_the_results": {"notes": ["The basins leave out 3% of the cell, where the density is under 0.001 electrons per bohr³."]}, "run_times": {"this_property": ["Our DFT code, r²SCAN+U+rVV10 single point with Bader charges (26 atoms, 108 k-points, spin-polarised): 2.3 min on 16 vCPUs (Intel Xeon)."]}}